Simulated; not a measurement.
{"formula": "CdO", "space_group": "R3m", "property": "piezoelectric response", "method": {"name": "r²SCAN, from the Berry phases and stresses of strained cells, the Born charges and the vibrations at Γ, at 0 K", "program": "dft", "known_error": "In our tests of r²SCAN on three crystals like wurtzite, d₃₃ was 2 to 20% from the measured one, and a soft crystal's coefficients, or those whose electrons' and atoms' parts largely cancel, can be much further off."}, "notes": ["The coefficients are the independent ones of one domain, in Voigt's notation, with x along a and y in the plane of a and b. e is for a held strain, and d for a free crystal. Both change sign in the inverted crystal.", "The remaining notes are on the crystal's structure and ground state.", "The gap of an oxide of Zn, Cd, In or tetravalent Sn in r²SCAN is often half the real one."], "caution": "Some of these results are doubtful; see the notes after them.", "structure": {"cell": {"a": 3.618, "c": 25.872}, "sites": [["Cd", "3a", 0, 0, 0], ["Cd", "3a", 0, 0, 0.2219], ["Cd", "3a", 0, 0, 0.4441], ["O", "3a", 0, 0, 0.0852], ["O", "3a", 0, 0, 0.3075], ["O", "3a", 0, 0, 0.5293]], "relaxed_in": "r²SCAN", "starting_structure": "a calculated one from the Alexandria database"}, "values": {"largest_longitudinal_e_C_per_m2": null, "largest_longitudinal_d_pC_per_N": null, "largest_shear_d_pC_per_N": null, "size_of_hydrostatic_d_pC_per_N": null, "largest_longitudinal_g_mV_m_per_N": null, "largest_thickness_coupling_k2_percent": null, "largest_shear_thickness_coupling_k2_percent": null, "largest_clamped_film_e31f_C_per_m2": null, "largest_harvesting_figure_GPa": null, "e_C_per_m2": null, "d_pC_per_N": null}, "ground_state": {"method": "r²SCAN", "program": "dft", "energy_above_hull_meV_per_atom": 84, "magnetic_order": "none"}, "notes_on_the_results": {"notes": ["Those differ slightly, which adds to the error of any difference between the runs, and can by itself fail a check.", "The numbers that follow are only as calculated, and are too unsure to count as results. In r²SCAN the least direct gap is only 0.12 eV, under our limit of 0.3 eV, below which the response to a field may not be converged.", "Piezoelectric stress coefficients, with x along a and y in the plane of a and b: e₁₅ = −0.49, e₂₂ = 0.27, e₃₁ = −0.56 and e₃₃ = 1.36 C/m². Strain coefficients, for a free crystal, as calculated but too unsure to count: d₁₅ = −27.6, d₂₂ = 4.8, d₃₁ = −15.7 and d₃₃ = 35.4 pC/N.", "Elastic constants, with the atoms free and no field: C₁₁ = 137, C₁₂ = 106, C₁₃ = 92.0, C₃₃ = 120, C₄₄ = 16.3 and C₁₄ = 4.3 GPa.", "The longitudinal e is largest in size along c, at +1.36 C/m². Of that, −0.70 comes from the electrons with the atoms held, and +2.06 from the atoms' shifts, which follow the vibration at 322 cm⁻¹ (88% O and 12% Cd, by kinetic energy).", "A plate's most nearly longitudinal thickness vibration has a coupling k² of up to 11.4%, with the plate's normal along c. Along it, the static permittivity with the cell held is 13.5, and the stiffness against stretching is 120 GPa. A shear thickness vibration's k² is up to 26.5%, with the normal along (x, y, z) = (0.00, −0.56, 0.83). Its motion is along (x, y, z) = (0.00, 0.81, 0.59), with an e of 0.92 C/m² in size and a stiffness at zero field of 19.3 GPa. The static permittivity along that normal is 13.8.", "In a film that its substrate holds in the plane, the transverse coefficient e₃₁,f, which is the charge on its faces for a stretch in the plane, is up to 1.61 C/m² in size, with the film's normal along any direction 2° from c. With that normal, e₃₁,f is −1.61 C/m² for a stretch along (x, y, z) = (−0.66, 0.75, 0.02) if the normal lies between x and z, against −1.59 for one across that. Of the −1.61, +0.90 comes from the electrons with the atoms held, and −2.51 from the atoms' shifts, which follow the vibration at 322 cm⁻¹ (88% O and 12% Cd, by kinetic energy). The harvesting figure e₃₁,f²/ε is up to 19.2 GPa, with the normal along any direction 1° from c, where the film's relative permittivity is 15.3.", "In size, the largest longitudinal d is 35.4 pC/N, along c. The largest voltage coefficient g of a plate with electrodes on its faces, which is d over the free crystal's permittivity, both along its normal, is 191 mV m/N, along c. The largest shear coefficient of any cut is 47.7 pC/N in size, with the field along (x, y, z) = (0.00, −0.54, 0.84), and the shear in a plane that contains the field. The hydrostatic coefficient, which is the polarisation that an equal pressure on all sides gives, is 4.0 pC/N in size. For a field along the polar axis, in whichever sense gives the larger result, the least of the three principal strain coefficients is −15.7 pC/N.", "A run warned that its k-mesh is coarse for the Berry phase, since the states at two neighbouring points overlap by only 0.74. So e and the figures that follow from it may be off, by an amount that we haven't tested.", "The remaining notes are on the crystal's structure and ground state.", "The crystal lies 84 meV per atom above another structure of this formula, a measured one (COD 9006671) in space group Fm-3m."]}, "run_times": {"this_property": ["r²SCAN DFPT Γ-point phonons, permittivity and Born charges with their ground state (6 atoms, 432 k-points, 5,324-point k-mesh for the density and further k-points of its own for the field's response): 73 s on 16 vCPUs (AMD EPYC).", "r²SCAN single point with Berry-phase polarisation (6 atoms, 13×13×13 k-mesh): 33 s on 4 vCPUs (AMD EPYC).", "r²SCAN single point with Berry-phase polarisation, 3 runs (6 atoms, 13×13×13 k-mesh): 24 to 28 s each on 16 vCPUs (AMD EPYC), summing to 79 s.", "r²SCAN single point with Berry-phase polarisation (6 atoms, 13×13×13 k-mesh): 55 s on 16 vCPUs (AMD EPYC).", "Together these used 57 vCPU-minutes."]}}